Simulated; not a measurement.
{"formula": "MgGe2O5", "space_group": "P-1", "property": "point defect", "of": {"defect": "Cr on Mg's site"}, "method": {"name": "HSE06 supercell at one k-point, with the atoms held where r²SCAN left them after a search in PBEsol, and corrected for its size", "program": "VASP 6.6.1, with our DFT code for the band gap and the permittivities, and pydefect 0.10.1 for the correction", "known_error": "Twelve levels of V to Ni in five semiconductors, none an oxide or halide, lay 0.2 eV too near the valence band on average and up to 0.75."}, "notes": ["Charges from +4 to 0 were calculated, in a supercell of 80 atoms whose images lie 9.6 Å apart. There, at one mean-value k-point, away from Γ, VASP relaxed 31 defect structures with PBEsol, and then, with r²SCAN, the best at each charge that the defect held. A relaxation stops, often at its first step in the second functional, once it is predicted to gain under 4 meV more in the first or 8 meV in the second, and that gain is counted. One that runs out of steps may have up to 50 meV left. The size correction (after Kumagai and Oba) uses a static permittivity of 10.5 to 12.9 by axis.", "VASP then ran HSE06 on five of the defect's structures and on the perfect cell, with the atoms held. Those are the states that were stable in r²SCAN or might become so, with any other spin that lay lowest in PBEsol but that neither of the two could hold, and the hybrid hasn't tested any other charge. The valence-band top is the perfect cell's highest level, moved by r²SCAN's step from its k-point to the true top, and the gap of 4.7 eV is HSE06's by our DFT code.", "Only the nearest neighbours are listed, so longer bonds may be left out.", "The remaining notes are on the crystal's structure and ground state.", "The gap in r²SCAN is typically 20 to 30% too narrow, by our tests."], "caution": "Some of these results are doubtful; see the notes after them.", "structure": {"cell": {"a": 5.081, "b": 5.491, "c": 6.727, "alpha": 105.87, "beta": 97.64, "gamma": 111.55}, "sites": [["Mg", "2i", 0.3628, 0.7321, 0.2604], ["Ge", "1a", 0, 0, 0], ["Ge", "1b", 0, 0, 0.5], ["Ge", "2i", 0.3083, 0.678, 0.7593], ["O", "2i", 0.0087, 0.356, 0.1507], ["O", "2i", 0.1215, 0.9542, 0.2504], ["O", "2i", 0.2847, 0.8559, 0.5776], ["O", "2i", 0.3122, 0.359, 0.6218], ["O", "2i", 0.408, 0.1965, 0.0045]], "relaxed_in": "r²SCAN", "starting_structure": "a guess, made by putting other elements into another crystal's structure, and relaxing or resizing it with learned potentials"}, "values": {"host_band_gap_eV": 4.66, "stable_charges": [3, 2, 1, 0], "further_charges_may_be_stable": true, "transition_levels": [{"charges": "+3/+2", "above_valence_band_eV": 0.11, "below_conduction_band_eV": 4.55}, {"charges": "+2/+1", "above_valence_band_eV": 0.18, "below_conduction_band_eV": 4.48}, {"charges": "+1/0", "above_valence_band_eV": 3.62, "below_conduction_band_eV": 1.04}]}, "ground_state": {"method": "r²SCAN", "program": "our DFT code", "energy_above_hull_meV_per_atom": 33, "magnetic_order": "none"}, "notes_on_the_results": {"notes": ["As the Fermi level rises through the gap, the defect's charge goes from +3 to +2, then +1, then 0. (+3/+2) lies 0.11 eV above the valence-band top and 4.55 eV below the conduction-band bottom. (+2/+1) lies 0.18 eV above the valence-band top and 4.48 eV below the conduction-band bottom. (+1/0) lies 3.62 eV above the valence-band top and 1.04 eV below the conduction-band bottom. No negative state was found to be stable in the gap.", "Counting from the valence-band top, the study from r²SCAN's energies, in the same gap, has (+3/+2) at 0.56 eV; (+2/+1) at 0.74 eV; (+1/0) at 3.98 eV.", "At a charge of +3, with one unpaired electron and 72% of the atoms' spin on one Cr, it has 6 O at 1.61 to 2.02 Å, where Mg had 6 O at 2.02 to 2.30 Å, and 2 O atoms have moved 0.8 to 0.9 Å towards the defect's site. At a charge of +2, with two unpaired electrons and 89% of the atoms' spin on one Cr, it has 6 O at 1.85 to 2.19 Å, where Mg had 6 O at 2.02 to 2.30 Å. At a charge of +1, with three unpaired electrons and 97% of the atoms' spin on one Cr, it has 6 O at 1.95 to 2.20 Å, where Mg had 6 O at 2.02 to 2.30 Å. At a charge of 0, with four unpaired electrons and 96% of the atoms' spin on one Cr, it has 6 O at 2.01 to 2.39 Å, where Mg had 6 O at 2.02 to 2.30 Å.", "At a charge of +3, HSE06 leaves a force of 1.2 eV/Å, net of any in the perfect cell, on an atom, so that state might gain up to some tenths of an eV by relaxing.", "At a charge of 0 at least one starting structure didn't settle, or rearranged the whole cell, and is left out. Where Cr has a partly filled d or f shell, its levels are less sure, since its structures and spins come from semilocal functionals, and a hybrid too can misplace such a shell. No run was made at a negative charge, since the search stops where PBEsol shows no level of the defect's own for more electrons, so such a state isn't ruled out. That near the valence-band top, and at so high a charge, (+3/+2) and (+2/+1) may not lie in the gap at all, given the error of the correction for the cell's size.", "The charge +2 is stable by only 0.03 eV, which is within this method's error, so it may not be stable at all. In the study in r²SCAN, the last hole at a charge of +3 and +2 is bound hardly more deeply, if at all, than one that traps itself in the perfect crystal, which gains 0.91 eV with its self-interaction avoided. So it may belong or pass to the host, and those charges may not be stable. HSE06 often makes so wide a gap too narrow, by a few tenths of an eV or, in the widest, by over 2 eV, so levels may lie further from one edge or both than is given, and one just inside the true gap may be missed.", "The remaining notes are on the crystal's structure and ground state.", "Learned potentials relaxed some other structures of this formula and put them higher, and DFT didn't calculate them, so one may still be lower."]}, "run_times": {"this_property": ["Our DFT code, r²SCAN single point (16 atoms, 60 k-points): 7 s on 4 vCPUs (AMD EPYC).", "Our DFT code, HSE06 single point with band energies (16 atoms, 48 k-points, bands at 1 k-point): 63 s on 16 vCPUs (AMD EPYC).", "Our DFT code, r²SCAN single point with band energies (16 atoms, 120 k-points, bands at 4 k-points): 7 s on 16 vCPUs (AMD EPYC).", "Our DFT code, r²SCAN DFPT Γ-point phonons, permittivity and Born charges with their ground state (16 atoms, 60 k-points, further k-points of its own for the field's response): 37 s on 16 vCPUs (AMD EPYC).", "pydefect, finite-size charge corrections, 30 runs: 2 to 3 s each on 4 vCPUs, summing to 66 s.", "Its runs, timed or not, include those on the perfect crystal, and the semilocal search for the defect's structures."]}}